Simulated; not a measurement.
{"formula": "Ba2Au12Ga7", "space_group": "P-3", "property": "Mössbauer parameters", "of": {"nucleus": "197Au"}, "method": {"name": "r²SCAN", "program": "dft", "known_error": "Those of linear gold(I) were 11 to 38% too small, and those of square-planar gold(III) up to 1.9 mm/s off, most of all where the measured one is near zero."}, "notes": ["Spin–orbit coupling is left out, which can move the gradients at and beside Au. In our tests it moved some heavy elements' by next to nothing, and Bi's in Bi₂Se₃ by over half.", "Where the asymmetry is near 1, the signs and Vzz's axis say little.", "The line was fitted to shifts from −1.47 to +2.45 mm/s, so one outside that range may be further off."], "values": {"sites": {"Au1": {"isomer_shift_mm_per_s": null, "quadrupole_splitting_mm_per_s": -1.28, "Vzz_1e21_V_per_m2": -11.2, "asymmetry": 0.71, "Vzz_axis": "towards a neighbouring Ga"}, "Au2": {"isomer_shift_mm_per_s": null, "quadrupole_splitting_mm_per_s": -1.18, "Vzz_1e21_V_per_m2": -9.78, "asymmetry": 0.95, "Vzz_axis": "at right angles to c (towards a neighbouring Au)"}}}, "structure": {"cell": {"a": 10.351, "c": 4.562}, "sites": [["Ba", "2d", "1/3", "2/3", 0.2623], ["Au", "6g", 0.0659, 0.4488, 0.742], ["Au", "6g", 0.1257, 0.8705, 0.2989], ["Ga", "1a", 0, 0, 0], ["Ga", "6g", 0.1019, 0.7163, 0.7893]], "relaxed_in": "r²SCAN", "starting_structure": "a calculated one from the Alexandria database"}, "ground_state": {"method": "r²SCAN", "program": "dft", "energy_above_hull_meV_per_atom": 55, "magnetic_order": "none"}, "notes_on_the_results": {"notes": ["The parameters are for atoms at rest. Velocities are for the γ ray of 77.3 keV. The splitting has the sign of eQVzz, for the ground level's tabulated quadrupole moment Q of +547 mb (Stone, IAEA, INDC(NDS)-0833, 2021). A site's number counts its element's sites in the structure's order.", "At Au1 the isomer shift comes out as +3.29 mm/s.", "At Au2 the isomer shift comes out as +2.97 mm/s.", "By Löwdin's projections in the DFT code, Au1's d orbitals hold 9.65 electrons, and dxy + dx²−y² − (dxz + dyz)/2 − dz² is +0.03, with z along the axis of Vzz; Au2's d orbitals hold 9.64 electrons, and dxy + dx²−y² − (dxz + dyz)/2 − dz² is +0.02, with z along the axis of Vzz. These counts move charge from anions to cations, so they compare only between sites with like neighbours, and to about 0.03 electron. A positive imbalance makes Vzz more positive, but uneven p orbitals, which aren't counted, often outweigh it.", "The isomer shift is against a source in Pt, from the density at the nucleus by a straight line that is fitted to the measured shifts of 12 sites. It misses those by nearly a fifth of their range, so the shift isn't given as a value."]}, "run_times": {"this_property": ["r²SCAN single point with electric field gradients (21 atoms, 468 k-points): 30 s on 16 vCPUs (Intel Xeon).", "r²SCAN single point with electric field gradients on a coarser k-mesh as a check (21 atoms, 275 k-points): 98 s on 4 vCPUs (Intel Xeon).", "r²SCAN single point (21 atoms, 275 k-points): 68 s on 16 vCPUs (Intel Xeon).", "Together these used 33 vCPU-minutes."]}}